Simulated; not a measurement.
{"formula": "Ni2Mn3Fe(PO4)6", "space_group": "P1", "property": "magnetic ground state among collinear orders", "method": {"name": "r²SCAN+U (U = 2.4 eV on Ni, 1.7 eV on Mn and 2.5 eV on Fe)", "program": "dft", "known_error": "On oxides and halides with a U in our tests, it told rightly whether a magnet has a net moment or is an antiferromagnet in 158 of 184, missed measured ordered moments by 0.3 μB on average, and gave an order to 10 of 11 that really have none. Its competing phases and elements may have used any of our builds. Put on one zero, their energies agreed within 0.13 meV per atom in nine of ten, but about one magnetic run in fifty ended in another state."}, "notes": ["The moments are spins alone, and a site's is that within a sphere whose radius is about 0.4 of its atom's shortest bond.", "A label such as Ni1 counts that element's sites, in the structure's order.", "In our tests on oxides, the gap in r²SCAN with a U missed measured ones by 0.5 eV on average, and was about as often too wide as too narrow.", "With a U, an order of the d orbitals can distort a crystal far more than it really does."], "caution": "Some of these results are doubtful; see the notes after them.", "structure": {"cell": {"a": 8.269, "b": 8.319, "c": 8.399, "alpha": 60.49, "beta": 61.16, "gamma": 61.3}, "sites": [["Ni", "1a", 0, 0, 0], ["Ni", "1a", 0.4984, 0.4989, 0.503], ["Mn", "1a", 0.1348, 0.1431, 0.1468], ["Mn", "1a", 0.6397, 0.643, 0.6435], ["Mn", "1a", 0.8559, 0.8581, 0.8618], ["Fe", "1a", 0.3561, 0.3556, 0.3601], ["P", "1a", 0.0389, 0.7522, 0.4666], ["P", "1a", 0.2482, 0.5439, 0.9581], ["P", "1a", 0.4592, 0.0366, 0.7506], ["P", "1a", 0.5429, 0.9537, 0.251], ["P", "1a", 0.748, 0.4614, 0.0411], ["P", "1a", 0.9473, 0.2515, 0.5517], ["O", "1a", 0.0467, 0.9184, 0.2667], ["O", "1a", 0.0833, 0.7454, 0.9382], ["O", "1a", 0.1104, 0.3106, 0.5176], ["O", "1a", 0.1917, 0.3785, 0.9924], ["O", "1a", 0.2387, 0.5938, 0.4517], ["O", "1a", 0.2603, 0.0422, 0.9061], ["O", "1a", 0.3072, 0.5132, 0.1169], ["O", "1a", 0.3804, 0.9842, 0.1944], ["O", "1a", 0.4094, 0.5669, 0.7561], ["O", "1a", 0.4519, 0.2381, 0.5911], ["O", "1a", 0.5093, 0.8834, 0.6693], ["O", "1a", 0.513, 0.1152, 0.3061], ["O", "1a", 0.5632, 0.7511, 0.4172], ["O", "1a", 0.5899, 0.4503, 0.2394], ["O", "1a", 0.6157, 0.989, 0.8294], ["O", "1a", 0.6735, 0.5089, 0.8834], ["O", "1a", 0.7449, 0.4149, 0.5764], ["O", "1a", 0.7457, 0.932, 0.0882], ["O", "1a", 0.8269, 0.6164, 0.9966], ["O", "1a", 0.8814, 0.6787, 0.5053], ["O", "1a", 0.9091, 0.2615, 0.0497], ["O", "1a", 0.9307, 0.0851, 0.7539], ["O", "1a", 0.9705, 0.1964, 0.3958], ["O", "1a", 0.9942, 0.8223, 0.6248]], "relaxed_in": "r²SCAN+U (U = 2.4 eV on Ni, 1.7 eV on Mn and 2.5 eV on Fe)", "starting_structure": "a calculated one from the Materials Project"}, "values": {"magnetic_order": "ferrimagnetic", "kind_of_order_is_decided_in_this_method": false, "net_moment_μB_per_formula_unit": 1.0, "magnetisation_T": 0.028, "site_moments_μB": {"Ni1": 1.75, "Ni2": -1.75, "Mn1": -3.29, "Mn2": -2.56, "Mn3": 2.52, "Fe": 4.0, "O7": 0.06, "O3": 0.07, "O12": 0.07, "O19": 0.03, "O15": 0.04, "O10": 0.04, "O14": 0.04, "O11": -0.03, "O1": 0.04}, "list_of_orders": [{"order": "the ground state's order (spins opposed in none of the Mn3–Ni1 pairs at 2.86 Å, all of the Mn1–Ni1 pairs at 2.87 Å, none of the Mn2–Ni2 pairs at 2.88 Å, all of the Fe–Ni2 pairs at 2.89 Å and all of the Fe–Mn1 pairs at 4.37 Å)", "energy_meV_per_magnetic_atom": -4.9}, {"order": "spins opposed in all of the Mn3–Ni1 pairs at 2.86 Å, none of the Mn1–Ni1 pairs at 2.87 Å, none of the Mn2–Ni2 pairs at 2.88 Å, all of the Fe–Ni2 pairs at 2.89 Å and all of the Fe–Mn1 pairs at 4.37 Å", "energy_meV_per_magnetic_atom": -4.0}, {"order": "spins opposed in none of the Mn3–Ni1 pairs at 2.86 Å, all of the Mn1–Ni1 pairs at 2.87 Å, all of the Mn2–Ni2 pairs at 2.88 Å, none of the Fe–Ni2 pairs at 2.89 Å and all of the Fe–Mn1 pairs at 4.37 Å", "energy_meV_per_magnetic_atom": -3.6}, {"order": "parallel spins", "energy_meV_per_magnetic_atom": 0}, {"order": "Fe opposed to Ni and Mn (spins opposed in none of the Mn3–Ni1 pairs at 2.86 Å, none of the Mn1–Ni1 pairs at 2.87 Å, none of the Mn2–Ni2 pairs at 2.88 Å, all of the Fe–Ni2 pairs at 2.89 Å and all of the Fe–Mn1 pairs at 4.37 Å)", "energy_meV_per_magnetic_atom": 1.5}, {"order": "Mn and Fe opposed to Ni (spins opposed in all of the Mn3–Ni1 pairs at 2.86 Å, all of the Mn1–Ni1 pairs at 2.87 Å, all of the Mn2–Ni2 pairs at 2.88 Å, all of the Fe–Ni2 pairs at 2.89 Å and none of the Fe–Mn1 pairs at 4.37 Å)", "energy_meV_per_magnetic_atom": 3.4}, {"order": "Mn opposed to Ni and Fe (spins opposed in all of the Mn3–Ni1 pairs at 2.86 Å, all of the Mn1–Ni1 pairs at 2.87 Å, all of the Mn2–Ni2 pairs at 2.88 Å, none of the Fe–Ni2 pairs at 2.89 Å and all of the Fe–Mn1 pairs at 4.37 Å)", "energy_meV_per_magnetic_atom": 4.8}]}, "ground_state": {"method": "r²SCAN+U", "program": "dft", "energy_above_hull_meV_per_atom": 31}, "notes_on_the_results": {"notes": ["By their coarse meshes of k-points, the list's energies can be several meV off.", "The crystal's relaxation began in space group R3 with 36 atoms in the primitive cell, and didn't keep that symmetry.", "The magnetic order is undecided, since the lowest states are too close to rank with confidence. One of them has a net moment of 3.0 μB per formula unit, and the values are for another. Spins are opposed in all of the Mn1–Ni1 pairs at 2.87 Å and in none of the Mn2–Ni2 pairs at 2.87 Å.", "This is the lowest state found from 46 collinear starts. The list's distances and energies, per Ni or Mn or Fe atom, are from rougher runs with fewer k-points, on the structure relaxed from parallel spins. With the two compared states relaxed and with the full k-points, this state lies 5.0 meV per Ni or Mn or Fe atom below parallel spins. The list leaves out further states, from −2.6 up.", "The electrons with a U may settle in several states, and this is the lowest that a search found in this cell. The orbitals with a U have less symmetry than the starting structure, and the atoms were free to follow."]}}